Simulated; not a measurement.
{"formula": "MoCo3", "space_group": "P6_3/mmc", "property": "phonon spectrum", "method": {"name": "harmonic phonons by finite displacements in r²SCAN", "program": "The DFT code for the forces and phonopy 4.13 for the interpolation, with our own scripts for the force constants and sums", "known_error": "In our tests on crystals that r²SCAN makes magnetic metals, the highest optical frequency at Γ, without any longitudinal shift, was typically 4% from the measured one and at worst 19% (12 crystals), but it gave a stable ferromagnet (hcp Co) a large imaginary mode in two programs."}, "notes": ["The force constants are from frozen waves at 6 distinct wavevectors, on a superlattice that is at least 8 Å across.", "Its magnetic state has less symmetry than its space group, as has any distortion that comes with it, which can split modes, and where it makes two kinds of one named point, the softer is listed.", "The electrons are smeared by 0.15 eV, which weakens any anomaly that comes from the Fermi surface.", "On a superlattice under 10 Å across the displacements may be off by 5% or more, since it has few of the long waves on which they rest.", "The sums over the modes are given whether or not the crystal survives to each temperature, and leave out anharmonicity, thermal expansion, the electrons' part and the spins' part.", "The k-points can move a metal's low modes far: in our tests a denser mesh raised one by half in one metal, and made a large imaginary one real in another.", "The spectrum is that of this magnetic state, and weak moments that the real metal lacks could hide an instability.", "An instability that the Fermi surface causes between the calculated wavevectors could be missed, as could a weak one to a uniform strain.", "The Debye temperature is that of a Debye spectrum with the same mean frequency, and can lie far from the usual one, which rests on the sound waves.", "The dispersion's lines are in the reciprocal axes of the conventional cell, and run from Γ up to the wave that doubles the primitive cell. A point with * is interpolated, which is least sure for the lowest branches, and can make a real mode imaginary. On a superlattice under 10 Å across, a low mode with * can be off by half or more, as one was in our test of HfVGe. The moments make some equivalent directions unlike. Each line is only one of those, and its indices don't say which.", "The remaining notes are on the crystal's structure and ground state.", "r²SCAN puts the magnetic metals Cr, Fe and Co too low in energy beside many of their compounds, so one that has been made can seem unstable, most of all where that element is among its competing phases.", "A non-collinear magnetic order, of which none was calculated, may be lower.", "r²SCAN can give a metal moments that are too large, or that the real one lacks, and can choose the wrong order."], "caution": "The crystal's structure or ground state is in some doubt; see the notes after the results.", "structure": {"cell": {"a": 5.076, "c": 4.132}, "sites": [["Mo", "2c", "1/3", "2/3", 0.25], ["Co", "6h", 0.8374, 0.6748, 0.25]], "relaxed_in": "r²SCAN", "starting_structure": "a measured one from the Crystallography Open Database"}, "values": {"has_imaginary_modes": false, "highest_frequency_cm-1": 301, "optical_frequencies_at_gamma_cm-1": [129, 132, 141, 175, 179, 180, 199, 199, 203, 210, 213, 214, 253, 258, 259, 265, 265, 271, 276, 281, 290], "frequencies_at_zone_boundary_cm-1": {"M": [106, 114, 117, 122, 167, 184, 187, 193, 198, 199, 203, 214, 219, 220, 238, 246, 249, 251, 260, 260, 264, 268, 276, 289], "A": [110, 110, 113, 113, 184, 184, 185, 185, 187, 187, 189, 189, 191, 191, 198, 198, 226, 226, 282, 282, 290, 290, 293, 293], "L": [151, 151, 166, 166, 174, 174, 176, 176, 184, 184, 191, 191, 221, 221, 233, 233, 236, 236, 262, 262, 274, 274, 300, 300]}, "dispersion_cm-1": {"(ζ, 0, 0)": {"ζ = 0": [0, 0, 0, 129, 132, 141, 175, 179, 180, 199, 199, 203, 210, 213, 214, 253, 258, 259, 265, 265, 271, 276, 281, 290], "ζ = 1/8*": [32, 33, 63, 133, 140, 142, 177, 180, 184, 191, 199, 206, 214, 214, 217, 251, 258, 259, 264, 265, 272, 275, 279, 289], "ζ = 1/4*": [63, 64, 120, 133, 143, 162, 179, 182, 183, 195, 199, 207, 218, 221, 225, 247, 256, 257, 261, 264, 272, 272, 277, 288], "ζ = 3/8*": [90, 92, 127, 137, 166, 169, 180, 186, 193, 199, 205, 209, 220, 224, 237, 241, 250, 256, 258, 262, 268, 269, 276, 288], "ζ = 1/2": [106, 114, 117, 122, 167, 184, 187, 193, 198, 199, 203, 214, 219, 220, 238, 246, 249, 251, 260, 260, 264, 268, 276, 289]}, "(ζ, ζ, 0)": {"ζ = 0": [0, 0, 0, 129, 132, 141, 175, 179, 180, 199, 199, 203, 210, 213, 214, 253, 258, 259, 265, 265, 271, 276, 281, 290], "ζ = 1/6*": [73, 81, 135, 143, 144, 160, 173, 185, 191, 201, 203, 209, 220, 220, 234, 249, 250, 258, 262, 266, 267, 271, 273, 283], "ζ = 1/4*": [105, 116, 140, 147, 156, 161, 174, 203, 205, 206, 211, 214, 220, 225, 241, 245, 246, 258, 260, 260, 264, 267, 268, 280], "ζ = 1/3*": [128, 133, 141, 142, 144, 155, 181, 201, 203, 213, 215, 217, 224, 228, 232, 244, 253, 256, 257, 261, 262, 266, 267, 281], "ζ = 1/2": [106, 114, 117, 122, 167, 184, 187, 193, 198, 199, 203, 214, 219, 220, 238, 246, 249, 251, 260, 260, 264, 268, 276, 289]}, "(0, 0, ζ)": {"ζ = 0": [0, 0, 0, 129, 132, 141, 175, 179, 180, 199, 199, 203, 210, 213, 214, 253, 258, 259, 265, 265, 271, 276, 281, 290], "ζ = 1/8*": [28, 31, 67, 132, 136, 148, 176, 177, 178, 193, 194, 203, 210, 211, 213, 245, 248, 257, 264, 274, 276, 280, 282, 291], "ζ = 1/4*": [56, 61, 127, 137, 141, 162, 172, 172, 184, 184, 185, 202, 207, 208, 208, 224, 227, 261, 272, 275, 281, 284, 288, 294], "ζ = 3/8*": [84, 89, 131, 132, 174, 176, 176, 178, 180, 182, 192, 197, 200, 203, 203, 203, 209, 249, 277, 284, 284, 289, 291, 295], "ζ = 1/2": [110, 110, 113, 113, 184, 184, 185, 185, 187, 187, 189, 189, 191, 191, 198, 198, 226, 226, 282, 282, 290, 290, 293, 293]}}, "density_of_states": {"bin_width_cm-1": 20, "percent_of_modes": [0, 0, 0, 1, 1, 2, 5, 7, 12, 15, 15, 10, 8, 14, 9, 0]}, "mean_frequency_cm-1": 210, "mean_frequency_by_element_cm-1": {"Mo": 184, "Co": 218}, "debye_temperature_of_the_mean_frequency_K": 402, "widest_gap_cm-1": 0, "zero_point_energy_meV_per_atom": 39.0, "vibrational_free_energy_meV_per_atom": {"50 K": 39, "100 K": 37, "200 K": 24, "298 K": 2, "600 K": -111, "1000 K": -318}, "vibrational_entropy_J_per_K_mol_atoms": {"50 K": 1.0, "100 K": 6.2, "200 K": 17.9, "298 K": 26.7, "600 K": 43.3, "1000 K": 55.8}, "isochoric_heat_capacity_J_per_K_mol_atoms": {"50 K": 3.2, "100 K": 12.5, "200 K": 20.6, "298 K": 22.8, "600 K": 24.4, "1000 K": 24.7}, "isochoric_specific_heat_at_298_K_J_per_g_K": 0.335, "mean_on_site_force_constant_N_per_m": {"Mo": 204, "Co": 175}, "rms_displacement_along_one_axis_at_298_K_Å": {"Mo": 0.056, "Co": 0.06}, "rms_displacement_along_one_axis_at_0_K_Å": {"Mo": 0.032, "Co": 0.038}, "rms_displacement_by_axis_at_298_K_Å": {"Mo": {"c": 0.056, "perpendicular to c": 0.056}, "Co": {"c": 0.06, "perpendicular to c": 0.061}}}, "ground_state": {"method": "r²SCAN", "program": "dft", "energy_above_hull_meV_per_atom": 102, "magnetic_order": "antiferromagnetic"}, "notes_on_the_results": {"notes": ["The zone's boundary is listed only where a wave doubles the cell. The softest mode there has 60% of its kinetic energy on Co and 40% on Mo, and moves the atoms mostly perpendicular to c.", "The spectrum has no gap wider than 6 cm⁻¹.", "The forces are those of its calculated antiferromagnetic order at 0 K.", "The remaining notes are on the crystal's structure and ground state.", "In its magnetic order, a distortion strains the crystal by up to 0.9% and shifts atoms by up to 0.01 Å, which is averaged out in the structure that is given."]}, "run_times": {"this_property": ["r²SCAN single point, 35 runs (spin-polarised): from 1.7 min (16 atoms, 480 k-points) to 29 min (32 atoms, 240 k-points) on 16 vCPUs, summing to 7.5 h.", "phonopy, phonon spectrum and thermal properties from given force constants (8 atoms): 2 s on 4 vCPUs (AMD EPYC).", "phonopy, phonon density of states from given force constants (8 atoms): 1 s on 4 vCPUs (AMD EPYC).", "phonopy, phonon dispersion from given force constants (8 atoms): 2 s on 4 vCPUs (AMD EPYC).", "Together these used 120 vCPU-hours."]}}